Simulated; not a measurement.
{"formula": "YPdBi", "space_group": "F-43m", "property": "dielectric response", "method": {"name": "r²SCAN perturbation theory, at 0 K", "program": "dft", "known_error": "In our tests against measurements, in r²SCAN, electronic permittivities were typically 5% off (81 crystals)."}, "notes": ["The remaining notes are on the crystal's structure and ground state.", "The ground state's two gaps alone don't show whether spin–orbit coupling has inverted the bands.", "Without spin–orbit coupling, the gap in r²SCAN of a compound of Pb, Bi or Po can be far wider than the real one, as it is in PbTe and Bi₂Te₃.", "With spin–orbit coupling a gap in r²SCAN is usually too narrow, unless the bands are inverted, so it needn't be nearer the real one than the gap without."], "caution": "Some of these results are doubtful; see the notes after them.", "values": {"static_permittivity": null, "electronic_permittivity": null, "ionic_permittivity": null, "refractive_index": null, "principal_refractive_indices": null, "birefringence": null, "reflectance_below_the_gap": null, "electronic_polarisability_Å3_per_formula_unit": null, "static_permittivity_tensor": null, "electronic_permittivity_tensor": null, "born_charges_e": null, "infrared_active_frequencies_cm-1": null, "permittivity_that_each_adds": null, "other_optical_frequencies_cm-1": null, "highest_polar_longitudinal_frequency_cm-1": null}, "structure": {"cell": {"a": 6.686}, "sites": [["Y", "4a", 0, 0, 0], ["Pd", "4c", 0.25, 0.25, 0.25], ["Bi", "4b", 0.5, 0.5, 0.5]], "relaxed_in": "r²SCAN", "starting_structure": "a calculated one from the Materials Project"}, "ground_state": {"method": "r²SCAN", "program": "dft", "energy_above_hull_meV_per_atom": 0, "magnetic_order": "none"}, "notes_on_the_results": {"notes": ["The k-mesh may be coarse for the vibrations. It wasn't refined further, since a small error in their forces would change the static permittivity by under 4%.", "The numbers that follow are only as calculated, and are too unsure to count as results. In r²SCAN the least direct gap is only 0.18 eV, which is too small for us to rely on the response to a field.", "Electronic permittivity ε∞, with the ions held: 22.88. Well below the gap and above the vibrations, the mean gives a refractive index of 4.783. The least direct gap is only 0.18 eV in r²SCAN, whose gaps are usually too narrow, and spin–orbit coupling is left out, so the electronic permittivity and the figures that follow from it may be far off.", "Born charges in e, as means over directions: Y +2.40, Pd −1.53, Bi −0.87.", "Static permittivity, with the ions free and the cell held: 25.3. Of the 2.39 that the ions add to the mean permittivity, 2.39 comes from the vibration at 158 cm⁻¹ (kinetic energy 70% Y and 26% Pd). The polar vibrations' mean frequency, weighted by what each adds and taken over inverse squares, is 158 cm⁻¹.", "Optical vibrations at Γ, without the longitudinal shift, in cm⁻¹: 127* (×3), 158* (×3). Those marked * are infrared-active. The lowest optical vibration's kinetic energy is 47% Pd and 45% Bi, and the highest one's 70% Y and 26% Pd. With the field that a long polar wave brings, the highest frequency in any direction is 166 cm⁻¹.", "Spin–orbit coupling more than halves the gap in r²SCAN, so these values, which leave it out, may be far off."]}, "run_times": {"this_property": ["r²SCAN DFPT Γ-point phonons, permittivity and Born charges with their ground state (3 atoms, 8×8×8 k-mesh, 13×13×13 k-mesh for the density and further k-points of its own for the field's response): 44 s on 4 vCPUs (AMD EPYC)."]}}